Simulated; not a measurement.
{"formula": "Na3MnPu2Se6", "space_group": "C2/m", "property": "plasma frequency and Fermi velocity", "method": {"name": "r²SCAN+rVV10", "program": "The DFT code and BoltzTraP2 26.3.1", "known_error": "In our tests on 28 metals, its plasma frequencies missed the measured ones by 13% in the median and were mostly too high, most of all in the magnets Fe and FeSn, at 1.7 and 2.6 times the measured."}, "notes": ["BoltzTraP2 interpolated the bands from 4138 irreducible k-points. The sums over the Fermi surface are at 300 K, without spin–orbit coupling. The plasma frequency is Drude's, unscreened. All electrons are taken to have one mean free path λ, which isn't calculated. Correlations that make electrons heavier are left out.", "In reality an actinide's 5f bands are much changed by spin–orbit coupling and by correlation, which are left out, so these figures are only a rough guide wherever those bands reach the Fermi level.", "These are the figures of the magnetic order that is given, and can change much with that order.", "The remaining notes are on the crystal's structure and ground state.", "A partly filled 5f shell has several states in r²SCAN, and a calculation can end in one that is up to 0.1 eV per atom above the lowest, with another gap and another ranking of the magnetic orders.", "r²SCAN puts the filled 5f levels of plutonium too high and the empty ones too low, which can close a gap, and then makes its magnetic order unreliable.", "Without a U, r²SCAN+rVV10 can turn an insulating sulfide or selenide with moments into a metal, as r²SCAN did GaV₄S₈ in our tests, though most such metals had no gap in HSE06 either.", "r²SCAN+rVV10 can give a metal moments that are too large, or that the real one lacks, and can choose the wrong order."], "caution": "Some of these results are doubtful; see the notes after them.", "structure": {"cell": {"a": 7.049, "b": 12.314, "c": 7.232, "beta": 109.29}, "sites": [["Na", "2a", 0, 0, 0], ["Na", "4g", 0, 0.3323, 0], ["Mn", "2d", 0, 0.5, 0.5], ["Pu", "4h", 0, 0.1663, 0.5], ["Se", "4i", 0.2515, 0, 0.7319], ["Se", "8j", 0.2365, 0.3395, 0.7275]], "relaxed_in": "r²SCAN+rVV10", "starting_structure": "a calculated one from the Alexandria database"}, "values": {"plasma_frequency_eV": 0.45, "rms_fermi_velocity_1e5_m_per_s": 0.96, "resistivity_times_mean_free_path_1e-16_ohm_m2": 257, "lowest_plasma_frequency_eV": 0.1, "highest_plasma_frequency_eV": 0.71, "resistivity_times_mean_free_path_along_best_axis_1e-16_ohm_m2": 112, "resistivity_times_mean_free_path_along_worst_axis_1e-16_ohm_m2": null, "spin_polarisation_of_current_percent": 100}, "ground_state": {"method": "r²SCAN+rVV10", "program": "dft", "energy_above_hull_meV_per_atom": 10, "magnetic_order": "ferromagnetic", "kind_of_order_is_decided_in_this_method": false}, "notes_on_the_results": {"notes": ["The plasma frequency is 0.71 eV along a, 0.31 along b and 0.10 normal to the ab plane, with a root mean square of 0.45.", "The resistivity times λ is 112 × 10⁻¹⁶ Ω m² along a, 423 along b and 2600 normal to the ab plane, with a harmonic mean of 257. A product of over 999 isn't given as a value, since it is only rough, and the k-mesh's noise can make it far too low.", "The mean plasma frequency is 0.45 eV for the majority spin and 0.00 eV for the minority spin, which add in squares. In these sums the two spins have 0.21 and 0.00 states per eV and atom. With one relaxation time, the current's spin polarisation is 100%, in favour of the majority spin.", "A plasma frequency under 0.2 eV may be mostly the k-mesh's noise.", "In this method it has few carriers, whose number rests on a slight overlap of the bands, so these figures are only rough.", "The remaining notes are on the crystal's structure and ground state.", "The ground state's moments on plutonium are the spins alone, without the orbital moments that spin–orbit coupling brings. The real moments on plutonium, and their order, may be quite different, or they may vanish.", "The magnetic order is undecided, since the lowest states are too close to rank with confidence.", "Spin–orbit coupling takes the ground state's density of states at the Fermi level from 0.29 to 0.42 per eV per atom."]}, "run_times": {"this_property": ["r²SCAN+rVV10 single point with band energies, 19 runs (12 atoms, 320 k-points, spin-polarised): from 76 s (bands at 88 k-points) to 6.5 min (bands at 518 k-points) on 16 vCPUs, summing to 84 min.", "BoltzTraP2, band interpolation and Boltzmann transport, 4 runs (12 atoms, 7 bands): from 2 s (88 irreducible k-points) to 11 s (1,573 irreducible k-points) on 4 vCPUs, summing to 20 s.", "BoltzTraP2, band interpolation and Boltzmann transport (12 atoms, 7 bands, 4,138 irreducible k-points): 62 s on 32 vCPUs (AMD EPYC).", "Together these used 23 vCPU-hours."]}}